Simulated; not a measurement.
{"formula": "Cs2LiNiCl6", "space_group": "P-3m1", "property": "plasma frequency and Fermi velocity", "method": {"name": "r²SCAN+U+rVV10 (U = 2.4 eV on Ni)", "program": "The DFT code and BoltzTraP2 26.3.1", "known_error": "In our tests on 28 metals, its plasma frequencies missed the measured ones by 13% in the median and were mostly too high, most of all in the magnets Fe and FeSn, at 1.7 and 2.6 times the measured."}, "notes": ["BoltzTraP2 interpolated the bands from 287 irreducible k-points. The sums over the Fermi surface are at 300 K, without spin–orbit coupling. The plasma frequency is Drude's, unscreened. All electrons are taken to have one mean free path λ, which isn't calculated. Correlations that make electrons heavier are left out.", "These figures depend on the U, and this method can leave a real Mott insulator metallic.", "These are the figures of the magnetic order that is given, and can change much with that order.", "The remaining notes are on the crystal's structure and ground state.", "r²SCAN+U+rVV10 can choose the wrong magnetic order, or give one to a crystal that really has none."], "caution": "Some of these results are doubtful; see the notes after them.", "values": {"plasma_frequency_eV": 0.84, "rms_fermi_velocity_1e5_m_per_s": 1.43, "resistivity_times_mean_free_path_1e-16_ohm_m2": 105, "lowest_plasma_frequency_eV": 0.17, "highest_plasma_frequency_eV": 1.02, "resistivity_times_mean_free_path_along_best_axis_1e-16_ohm_m2": 71.4, "resistivity_times_mean_free_path_along_worst_axis_1e-16_ohm_m2": null, "spin_polarisation_of_current_percent": 100}, "structure": {"cell": {"a": 7.034, "c": 5.975}, "sites": [["Cs", "2d", "1/3", "2/3", 0.2445], ["Li", "1a", 0, 0, 0], ["Ni", "1b", 0, 0, 0.5], ["Cl", "6i", 0.1565, 0.8435, 0.7291]], "relaxed_in": "r²SCAN+U+rVV10 (U = 2.4 eV on Ni)", "starting_structure": "a calculated one, made by putting other elements into a structure from the Materials Project or the Crystallography Open Database and relaxing it with the learned potential PET-OMat"}, "ground_state": {"method": "r²SCAN+U+rVV10", "program": "dft", "energy_above_hull_meV_per_atom": 43, "magnetic_order": "ferromagnetic", "kind_of_order_is_decided_in_this_method": false}, "notes_on_the_results": {"notes": ["The plasma frequency is 1.02 eV in the ab plane and 0.17 along c, with a root mean square of 0.84.", "The resistivity times λ is 71.4 × 10⁻¹⁶ Ω m² in the ab plane and 2000 along c, with a harmonic mean of 105. A product of over 999 isn't given as a value, since it is only rough, and the k-mesh's noise can make it far too low.", "The mean plasma frequency is 0.84 eV for the majority spin and 0.00 eV for the minority spin, which add in squares. In these sums the two spins have 0.33 and 0.00 states per eV and atom. With one relaxation time, the current's spin polarisation is 100%, in favour of the majority spin.", "A plasma frequency under 0.2 eV may be mostly the k-mesh's noise.", "The remaining notes are on the crystal's structure and ground state.", "The magnetic order is undecided, since the lowest states are too close to rank with confidence.", "The crystal comes out as a metal with its U, which suits insulators: a U favours moments, and an order of charges or orbitals that would open a gap can be missed."]}, "run_times": {"this_property": ["r²SCAN+U+rVV10 single point with band energies, 5 runs (10 atoms, 480 k-points, spin-polarised): from 18 s (bands at 51 k-points) to 39 s (bands at 320 k-points) on 16 vCPUs (Intel Xeon), summing to 2.2 min.", "BoltzTraP2, band interpolation and Boltzmann transport, 3 runs (10 atoms, 8 bands): from 3 s (51 irreducible k-points) to 3 s (287 irreducible k-points) on 4 vCPUs (AMD EPYC), summing to 9 s.", "Together these used 36 vCPU-minutes."]}}